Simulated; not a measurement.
{"material": "amorphous In₇₁Si₂₉ oxide", "nominal_atomic_percent": {"In": 26.84, "O": 62.19, "Si": 10.96}, "how_its_cells_were_made": "The learned potential PET-MAD-S 1.6 cooled 6 melts of about 100 atoms (starting temperature 3400 to 4000 K) at 74 to 89 K/ps, with its pressure corrected to DFT's, to 45% of their starting temperature, and then to 300 K in a few ps. VASP, in r²SCAN+rVV10 without spin, then relaxed each glass's atoms and volume at 0 K. Springs kept the hot anions from pairing. So fast a quench leaves more disorder than a real glass has, and the composition may really crystallise or unmix.", "cell": "Number 3 of 6. One cell's values scatter about the glass's.", "atoms_in_the_cell": {"In": 26, "O": 61, "Si": 11}, "structure": {"method": "A learned potential's quench, last relaxed in r²SCAN+rVV10 by our DFT code.", "cubic_cell_side_angstrom": 10.97, "positions_angstrom": {"In": [[4.79, 5.26, 6.89], [5.68, 7.26, 4.71], [6.91, 7.36, 10.34], [9.94, 6.2, 10.35], [9.18, 1.73, 3.87], [5.5, 1.5, 2.6], [10.91, 2.43, 0.84], [1.71, 5.6, 2.03], [2.23, 3.28, 7.0], [3.71, 5.88, 9.99], [4.65, 1.76, 5.74], [9.31, 10.59, 9.64], [1.86, 1.85, 3.47], [7.76, 2.12, 0.78], [9.99, 4.23, 5.7], [3.36, 3.01, 0.68], [7.6, 2.72, 7.66], [9.16, 5.27, 2.27], [0.44, 9.95, 2.56], [4.3, 8.26, 1.91], [1.4, 7.07, 8.18], [10.81, 0.84, 7.1], [2.03, 0.27, 9.89], [7.37, 10.49, 6.8], [10.59, 7.38, 4.93], [5.7, 5.02, 1.73]], "O": [[2.78, 0.57, 8.0], [10.56, 2.17, 5.39], [1.73, 2.05, 10.79], [0.23, 10.88, 9.01], [5.76, 9.67, 7.87], [3.47, 1.58, 2.15], [0.3, 5.31, 8.84], [7.82, 9.7, 2.42], [1.47, 3.5, 2.16], [5.65, 3.07, 1.17], [6.35, 0.33, 0.82], [7.99, 9.37, 10.7], [9.39, 3.21, 2.05], [9.34, 3.94, 7.68], [6.35, 5.36, 5.41], [9.62, 6.99, 6.66], [1.16, 4.71, 5.84], [7.41, 8.47, 4.79], [10.01, 3.66, 10.26], [1.46, 7.3, 6.13], [5.92, 5.39, 10.59], [7.05, 2.83, 9.86], [2.25, 10.42, 3.54], [2.99, 5.62, 8.08], [0.61, 2.71, 8.11], [5.04, 7.41, 6.73], [4.29, 8.74, 3.9], [9.72, 5.63, 4.23], [2.56, 1.95, 5.36], [8.49, 10.8, 4.89], [3.58, 5.71, 5.14], [9.93, 8.93, 3.72], [0.35, 9.11, 0.69], [3.48, 5.17, 1.0], [2.35, 7.77, 1.71], [1.0, 10.17, 6.49], [4.96, 7.56, 9.34], [7.52, 1.53, 2.79], [6.38, 1.33, 6.72], [5.53, 3.08, 4.25], [4.21, 3.28, 7.04], [1.98, 7.25, 10.23], [8.73, 9.28, 7.84], [6.3, 4.45, 8.17], [10.87, 5.96, 1.2], [2.85, 9.7, 0.04], [7.27, 4.67, 3.07], [8.81, 0.93, 7.88], [8.24, 6.3, 0.68], [1.36, 6.47, 3.85], [0.04, 0.99, 2.72], [4.84, 0.29, 4.14], [8.29, 6.81, 8.91], [4.29, 3.62, 9.81], [5.31, 6.68, 2.75], [3.59, 10.22, 5.92], [9.41, 0.99, 0.23], [3.08, 8.87, 7.96], [5.94, 8.66, 0.83], [10.58, 7.88, 9.0], [8.03, 3.32, 5.28]], "Si": [[9.26, 7.76, 8.0], [8.33, 9.48, 3.94], [5.89, 3.96, 9.68], [10.57, 3.85, 8.77], [2.03, 6.0, 5.26], [4.75, 8.45, 7.95], [3.65, 10.16, 4.32], [2.5, 10.22, 7.1], [6.79, 4.08, 4.51], [7.06, 9.87, 0.98], [1.81, 8.48, 0.32]]}}, "density": {"method": "The volume that VASP's r²SCAN+rVV10 gave after the learned potential's quench.", "known_error": "It was 4% from the measured density (root mean square) in 45 oxide glasses and dense films.", "g_per_cm3": 5.37}, "thermal_conductivity": {"method": "Calculated by the harmonic theory of Allen and Feldman, in r²SCAN+rVV10 without spin, by our plane-wave PAW DFT code. That relaxed the cell's atoms again at its volume, to 0.003 eV/Å, and found its force constants by perturbation theory, at 500 eV and Γ. They were interpolated to 4×4×4 wavevectors, with the long-ranged forces of the Born charges. A mode's diffusivity sums its couplings to the others by the heat flux, and we gave that sum's delta function a Gaussian's standard deviation of 1.1 meV, which is four spacings of the lower half of the modes. The modes have Bose–Einstein statistics, and the structure is frozen at every temperature. Anharmonicity, the long free paths of sound waves, any electrons' heat and a film's interfaces are left out.", "known_error": "It usually reads low, and it failed its check on films. For about 55 bulk oxide glasses at room temperature, it gave a median 0.8 of the measured value, and 0.65 to 1.1 for eight in ten. About a quarter of those were measured as diffusivities, which we multiplied by our own heat capacities. For 19 oxide and nitride films the median was 0.8 too, but that range was 0.5 to 1.6, and it predicted the changes between one laboratory's films no better than assuming none. In–Zn and In–Ga–Zn oxides read 0.45 to 0.75, and no oxide of Hf or Zr could be checked. Other temperatures are nearly unchecked, and the cold values can be much lower still, as Si₃N₄'s was at 100 K.", "at_300_k_w_per_m_k": 0.591, "along_x_y_and_z_at_300_k_w_per_m_k": [0.607, 0.554, 0.612], "by_temperature_w_per_m_k": {"100 K": 0.365, "150 K": 0.459, "200 K": 0.52, "250 K": 0.561, "300 K": 0.591, "400 K": 0.629, "500 K": 0.651, "600 K": 0.665}}, "dielectric_response": {"method": "Perturbation theory in r²SCAN+rVV10 by our DFT code, on a shifted 2×2×2 mesh, with the ions' part from the harmonic modes at Γ. One soft mode can dominate that part in a cell.", "known_error": "These weren't themselves checked against measurements. In 356 oxide cells both constants were a median 2% above those of a method in VASP, whose static constant erred by about 25% against measured oxides. That one was 1.6 to 1.8 times too high for five of nine films with much La or Zr, and only 0.4 to 0.6 of the four highest measured constants, those of Nb₂O₅, SrTa₂O₆, LaLuO₃ and a bismuth borate.", "electronic_dielectric_constant": 3.56, "static_dielectric_constant": 12.0, "mean_born_charges_e": {"In": 3.2, "O": -1.94, "Si": 3.21}}, "run_times": ["r²SCAN+rVV10 relaxation, perturbation theory with a field and Allen–Feldman sums in our DFT code (98 atoms): 757 s on 16 vCPUs (AMD EPYC)."]}